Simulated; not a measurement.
{"material": "amorphous Ga₀.₈Zn₀.₂O₁.₄ on InP", "family": "amorphous insulators on silicon, germanium and other cubic channels", "design": {"channel": "InP", "host": "Ga", "guest": "Zn", "share": 0.2, "nitrogen": 0}, "what": "one periodic stack of amorphous Ga₀.₈Zn₀.₂O₁.₄ and InP(001), with two interfaces", "formula": "Ga60In48Zn15O117P40", "method": "A stack is periodic, with two abrupt interfaces on InP(001), and has no native oxide, interlayer, hydrogen or fixed charge. Both of the channel's faces end in In. The insulator has just enough extra anions to take the electrons of the faces' cut bonds. The insulator was melted and quenched between the faces by the learned potential PET-MAD, with every mass set to 25 u, under restraints that keep the channel whole, its back bonds free of anions, the anions apart and the film unpolarised. Then r²SCAN relaxed it for up to about eight steps at one k-point, with the channel's inner planes held, and lined up the two sides by the potentials at their atoms. The insulator's edges are medians over 6 cells of the glass alone, which PET-MAD quenched and r²SCAN relaxed. They are from PBE0 with 1/ε∞ of exact exchange, in one snapshot of PET-MAD's zero-point and 300 K vibrations. The channel's edges are HSE06's at r²SCAN's lattice, with the valence edge raised as spin–orbit coupling raises r²SCAN's. The code is our DFT code, but for the channel's lattice and spin–orbit shift and the glass's ε∞, which are VASP's.", "check_against_measurements": {"summary": "This method failed its check, against internal photoemission from one group on 12 channels and photoemission from seven groups on silicon. Between channels, a change in the insulator's conduction edge over the channel's valence edge was 0.68 eV off (root mean square), where 0.5 was allowed and predicting no change gives 0.70. A change of insulator was 0.69 eV off for electrons, against 0.64, and 0.87 for holes, against 0.92. Without silica, both were about twice as far off as predicting no change. Against internal photoemission, the conduction edges of insulators other than silica lay 0.5 eV too low on silicon, on average, and 0.5 eV too high on germanium. Barriers for holes were 0.7 eV too high on average, and Al₂O₃'s and HfO₂'s on silicon 0.9 to 2.3 eV too high. Nine of the alloy channels weren't compared, SiGe among them. The channel's gap, which the barrier for electrons subtracts, is unchecked, as are the density, the permittivity and the bonds.", "properties": {}}, "caveats": ["The potential feels no long-range field, and it sets where the ions near the interface end up, and so the interface's dipole. Melting eight pairs again in r²SCAN moved their mean barriers by up to 0.7 eV, and the standard errors leave that out.", "A stack has a gap if r²SCAN gives it over 0.3 eV at its one k-point. The others are averaged in, and the mean is unsound if they are the majority.", "By our own rule, a cell is partly crystallised if its cations' strongest Bragg peak is over half a perfect crystal's. Glassy ones have 0.15 to 0.4 of it, and some lie between.", "The hybrid's gaps of these glasses can miss those of real films by about 2 eV either way. Silica's is 9.9 eV against a measured 8.9 (Afanas'ev and Stesmans, 2000)."], "this_stack": {"electron_barrier_ev": 0.072, "hole_barrier_ev": 3.239, "r2scan_gap_at_one_k_point_ev": 1.092}, "mean_of_all_stacks": {"electron_barrier_ev": 0.401, "hole_barrier_ev": 2.91, "percent_with_a_gap": 100.0}, "partly_crystallised": false, "strongest_bragg_peak_of_the_cations": 0.148, "mean_atom_of_the_channel_faces": {"bonds_to_insulator_anions": 2.5, "bonds_to_insulator_cations": 0.312, "bonds_along_the_face": 0.125, "share_with_under_four_bonds": 0.0}, "largest_force_left_ev_angstrom": 0.097, "quench_ps": 14.7, "structure_from_learned_potential": {"lattice_angstrom": [[11.81, 0.0, 0.0], [0.0, 11.81, 0.0], [0.0, 0.0, 34.94]], "sites_fractional": [["In", 0.0512, 0.0093, 0.4332], ["In", 0.2551, 0.242, 0.4278], ["In", 0.0123, 0.4913, 0.4272], ["In", 0.2362, 0.7167, 0.4233], ["In", 0.5552, 0.0256, 0.4293], ["In", 0.7834, 0.2495, 0.4132], ["In", 0.5121, 0.4664, 0.4327], ["In", 0.7332, 0.712, 0.4107], ["P", 0.1315, 0.3676, 0.3819], ["P", 0.3934, 0.1246, 0.3856], ["P", 0.1377, 0.8733, 0.3827], ["P", 0.3868, 0.6117, 0.3841], ["P", 0.6341, 0.373, 0.3803], ["P", 0.9017, 0.1073, 0.3792], ["P", 0.6268, 0.8753, 0.3814], ["P", 0.8856, 0.6067, 0.3767], ["In", 0.003, 0.2514, 0.3378], ["In", 0.2593, 0.0052, 0.3411], ["In", 0.0042, 0.7527, 0.3395], ["In", 0.2537, 0.4996, 0.3398], ["In", 0.5022, 0.2512, 0.3394], ["In", 0.7557, 0.001, 0.3384], ["In", 0.4929, 0.7483, 0.3396], ["In", 0.748, 0.4979, 0.3361], ["P", 0.125, 0.125, 0.2957], ["P", 0.375, 0.375, 0.2957], ["P", 0.125, 0.625, 0.2957], ["P", 0.375, 0.875, 0.2957], ["P", 0.625, 0.125, 0.2957], ["P", 0.875, 0.375, 0.2957], ["P", 0.625, 0.625, 0.2957], ["P", 0.875, 0.875, 0.2957], ["In", 0.0, 0.0, 0.2535], ["In", 0.25, 0.25, 0.2535], ["In", 0.0, 0.5, 0.2535], ["In", 0.25, 0.75, 0.2535], ["In", 0.5, 0.0, 0.2535], ["In", 0.75, 0.25, 0.2535], ["In", 0.5, 0.5, 0.2535], ["In", 0.75, 0.75, 0.2535], ["P", 0.125, 0.375, 0.2112], ["P", 0.375, 0.125, 0.2112], ["P", 0.125, 0.875, 0.2112], ["P", 0.375, 0.625, 0.2112], ["P", 0.625, 0.375, 0.2112], ["P", 0.875, 0.125, 0.2112], ["P", 0.625, 0.875, 0.2112], ["P", 0.875, 0.625, 0.2112], ["In", 0.0, 0.25, 0.169], ["In", 0.25, 0.0, 0.169], ["In", 0.0, 0.75, 0.169], ["In", 0.25, 0.5, 0.169], ["In", 0.5, 0.25, 0.169], ["In", 0.75, 0.0, 0.169], ["In", 0.5, 0.75, 0.169], ["In", 0.75, 0.5, 0.169], ["P", 0.125, 0.125, 0.1267], ["P", 0.375, 0.375, 0.1267], ["P", 0.125, 0.625, 0.1267], ["P", 0.375, 0.875, 0.1267], ["P", 0.625, 0.125, 0.1267], ["P", 0.875, 0.375, 0.1267], ["P", 0.625, 0.625, 0.1267], ["P", 0.875, 0.875, 0.1267], ["In", 0.0064, 0.9959, 0.0836], ["In", 0.2547, 0.2487, 0.0825], ["In", 0.9999, 0.4961, 0.0829], ["In", 0.2421, 0.7578, 0.0833], ["In", 0.4958, 0.0042, 0.0848], ["In", 0.7513, 0.2547, 0.0819], ["In", 0.498, 0.4971, 0.0834], ["In", 0.7526, 0.7492, 0.0859], ["P", 0.1317, 0.3753, 0.0395], ["P", 0.3733, 0.1179, 0.0384], ["P", 0.1182, 0.8742, 0.0377], ["P", 0.3625, 0.6199, 0.0449], ["P", 0.6196, 0.3742, 0.0372], ["P", 0.8926, 0.1321, 0.0411], ["P", 0.6252, 0.8745, 0.0463], ["P", 0.8674, 0.6237, 0.0413], ["In", 0.041, 0.2308, 0.9944], ["In", 0.2533, 0.9891, 0.9904], ["In", 0.0108, 0.7082, 0.9952], ["In", 0.2146, 0.5357, 0.9961], ["In", 0.5187, 0.2168, 0.9955], ["In", 0.7571, 0.0005, 0.0097], ["In", 0.4834, 0.7551, 0.0086], ["In", 0.7126, 0.5367, 0.9983], ["O", 0.4147, 0.6399, 0.827], ["Zn", 0.512, 0.9295, 0.8517], ["O", 0.0282, 0.1908, 0.6886], ["Ga", 0.3099, 0.0068, 0.4907], ["O", 0.8262, 0.5963, 0.7596], ["O", 0.4249, 0.6755, 0.7396], ["O", 0.9892, 0.497, 0.5625], ["Ga", 0.8398, 0.022, 0.4986], ["O", 0.2979, 0.8548, 0.6321], ["Ga", 0.44, 0.7901, 0.6156], ["O", 0.908, 0.35, 0.4457], ["Ga", 0.9367, 0.4548, 0.9426], ["O", 0.1929, 0.0523, 0.6789], ["O", 0.9233, 0.4908, 0.8908], ["O", 0.6843, 0.4026, 0.762], ["Ga", 0.2387, 0.5312, 0.9034], ["Zn", 0.8152, 0.0683, 0.7208], ["O", 0.2087, 0.9322, 0.9314], ["O", 0.6524, 0.1657, 0.4429], ["O", 0.307, 0.6512, 0.478], ["O", 0.7978, 0.2632, 0.6571], ["Ga", 0.2938, 0.3299, 0.6119], ["O", 0.11, 0.4946, 0.4865], ["O", 0.5572, 0.2018, 0.6347], ["O", 0.8279, 0.5662, 0.6184], ["Zn", 0.4647, 0.4617, 0.9355], ["O", 0.8517, 0.0879, 0.8307], ["O", 0.3975, 0.4597, 0.7533], ["O", 0.1859, 0.2945, 0.5719], ["Ga", 0.685, 0.4181, 0.8167], ["Ga", 0.3062, 0.9533, 0.676], ["O", 0.1624, 0.0265, 0.8584], ["Ga", 0.1462, 0.5543, 0.6404], ["O", 0.7865, 0.5012, 0.9472], ["Ga", 0.9716, 0.7443, 0.47], ["Ga", 0.1599, 0.7824, 0.932], ["O", 0.2643, 0.4852, 0.6176], ["Ga", 0.9435, 0.2088, 0.6469], ["O", 0.9393, 0.045, 0.639], ["Ga", 0.745, 0.6643, 0.8016], ["Ga", 0.1446, 0.8226, 0.6213], ["O", 0.7365, 0.1321, 0.9014], ["O", 0.5715, 0.2412, 0.547], ["O", 0.2706, 0.2173, 0.8909], ["Ga", 0.9664, 0.4901, 0.6926], ["O", 0.7838, 0.1915, 0.754], ["Ga", 0.9279, 0.954, 0.5954], ["O", 0.3461, 0.2644, 0.8148], ["Ga", 0.674, 0.0206, 0.9322], ["O", 0.2378, 0.8762, 0.5114], ["Ga", 0.4763, 0.3732, 0.5304], ["O", 0.7622, 0.7308, 0.9044], ["O", 0.6382, 0.6203, 0.6978], ["O", 0.9503, 0.6516, 0.6839], ["Ga", 0.3009, 0.7387, 0.5245], ["O", 0.5484, 0.5716, 0.9045], ["Ga", 0.2559, 0.983, 0.8204], ["Zn", 0.3355, 0.5244, 0.569], ["O", 0.0502, 0.4402, 0.6532], ["Ga", 0.6404, 0.1022, 0.5575], ["O", 0.8998, 0.9094, 0.8747], ["Zn", 0.0597, 0.8835, 0.5287], ["Ga", 0.6792, 0.1492, 0.8507], ["Ga", 0.4182, 0.9204, 0.9278], ["Ga", 0.7665, 0.4176, 0.6407], ["O", 0.0721, 0.8584, 0.668], ["O", 0.6018, 0.6934, 0.6045], ["O", 0.0091, 0.7179, 0.5206], ["O", 0.8011, 0.9434, 0.9532], ["O", 0.2195, 0.0581, 0.4498], ["O", 0.0092, 0.6103, 0.8176], ["Ga", 0.2192, 0.849, 0.7588], ["O", 0.7495, 0.5498, 0.8368], ["O", 0.4792, 0.302, 0.9444], ["Zn", 0.8326, 0.23, 0.5635], ["O", 0.024, 0.4531, 0.7401], ["Zn", 0.3116, 0.7433, 0.8522], ["Ga", 0.9998, 0.0226, 0.856], ["O", 0.5358, 0.4526, 0.8205], ["O", 0.9105, 0.9729, 0.5436], ["O", 0.9408, 0.2991, 0.951], ["O", 0.9544, 0.3866, 0.8084], ["O", 0.8443, 0.8231, 0.6127], ["Zn", 0.6145, 0.7259, 0.927], ["Ga", 0.0401, 0.0362, 0.7689], ["O", 0.9873, 0.8977, 0.4741], ["Zn", 0.9926, 0.7737, 0.8014], ["Ga", 0.0826, 0.3251, 0.7715], ["O", 0.5547, 0.3767, 0.4844], ["Zn", 0.7791, 0.5713, 0.894], ["O", 0.1564, 0.1288, 0.965], ["O", 0.3089, 0.4997, 0.9486], ["O", 0.2949, 0.8374, 0.7123], ["O", 0.4195, 0.356, 0.5834], ["O", 0.0005, 0.9389, 0.8083], ["Ga", 0.4623, 0.5682, 0.7821], ["Ga", 0.0388, 0.3459, 0.5677], ["O", 0.4173, 0.7481, 0.5638], ["Ga", 0.8629, 0.2216, 0.8003], ["O", 0.0665, 0.6657, 0.4371], ["O", 0.552, 0.8887, 0.6348], ["O", 0.9518, 0.2941, 0.528], ["O", 0.8175, 0.7983, 0.8056], ["O", 0.3989, 0.8562, 0.8799], ["Ga", 0.4187, 0.1979, 0.9101], ["Ga", 0.7, 0.1487, 0.6435], ["O", 0.3864, 0.8627, 0.9756], ["O", 0.9402, 0.113, 0.4689], ["O", 0.6084, 0.9497, 0.5567], ["O", 0.2519, 0.8275, 0.8092], ["O", 0.3191, 0.2558, 0.6572], ["Ga", 0.0182, 0.4789, 0.8507], ["O", 0.3545, 0.4499, 0.876], ["O", 0.61, 0.6468, 0.7754], ["O", 0.5226, 0.2419, 0.719], ["Ga", 0.5708, 0.7269, 0.7315], ["O", 0.0787, 0.9071, 0.5851], ["O", 0.1486, 0.2644, 0.4789], ["O", 0.1393, 0.4305, 0.8798], ["O", 0.4347, 0.6726, 0.6548], ["Ga", 0.5611, 0.6565, 0.5545], ["O", 0.6409, 0.0993, 0.9773], ["O", 0.041, 0.5343, 0.9705], ["O", 0.76, 0.3742, 0.5864], ["O", 0.4832, 0.5295, 0.5448], ["Ga", 0.4575, 0.1635, 0.8209], ["O", 0.3288, 0.1312, 0.521], ["O", 0.6042, 0.8699, 0.7242], ["Zn", 0.191, 0.218, 0.6916], ["O", 0.0862, 0.7672, 0.7515], ["Ga", 0.4575, 0.1965, 0.6754], ["Zn", 0.5734, 0.3331, 0.6005], ["O", 0.8233, 0.7035, 0.464], ["O", 0.3184, 0.3963, 0.5185], ["O", 0.4368, 0.0363, 0.6827], ["Ga", 0.7223, 0.5181, 0.7281], ["Ga", 0.31, 0.3544, 0.7727], ["O", 0.6572, 0.9847, 0.8422], ["O", 0.7574, 0.2895, 0.8351], ["O", 0.5949, 0.1839, 0.7991], ["Ga", 0.4784, 0.5357, 0.8599], ["O", 0.6322, 0.599, 0.4455], ["Ga", 0.2417, 0.2543, 0.5222], ["O", 0.0151, 0.1215, 0.8968], ["O", 0.5788, 0.9003, 0.9224], ["O", 0.959, 0.9944, 0.7257], ["Ga", 0.0405, 0.0175, 0.6799], ["Ga", 0.5725, 0.9527, 0.6829], ["O", 0.6113, 0.4529, 0.6396], ["Ga", 0.7045, 0.6402, 0.4901], ["Ga", 0.8004, 0.9303, 0.8335], ["Ga", 0.3375, 0.6865, 0.6971], ["O", 0.2117, 0.6829, 0.8932], ["O", 0.207, 0.2829, 0.7411], ["O", 0.3367, 0.4106, 0.4405], ["Zn", 0.8806, 0.1892, 0.9164], ["O", 0.5211, 0.1711, 0.8702], ["O", 0.7534, 0.1458, 0.5207], ["Zn", 0.642, 0.2401, 0.4912], ["O", 0.1936, 0.6384, 0.6848], ["O", 0.1834, 0.3932, 0.8067], ["O", 0.5961, 0.6567, 0.9771], ["Ga", 0.9894, 0.2588, 0.4796], ["O", 0.1945, 0.0053, 0.7684], ["O", 0.2179, 0.6278, 0.5504], ["Ga", 0.1695, 0.0936, 0.9113], ["O", 0.4676, 0.9608, 0.4792], ["O", 0.9989, 0.7835, 0.9404], ["O", 0.4054, 0.0184, 0.818], ["O", 0.7, 0.0455, 0.6825], ["Ga", 0.0799, 0.5852, 0.5295], ["O", 0.0109, 0.1865, 0.7825], ["O", 0.1845, 0.7076, 0.978], ["Ga", 0.2542, 0.3371, 0.854], ["Ga", 0.0712, 0.7362, 0.701], ["Ga", 0.5946, 0.9, 0.5064], ["Ga", 0.5776, 0.6003, 0.6483], ["Ga", 0.8273, 0.508, 0.5684], ["Ga", 0.2668, 0.4917, 0.4789], ["Ga", 0.8661, 0.8361, 0.92], ["O", 0.8145, 0.4575, 0.6907], ["Ga", 0.9143, 0.6905, 0.6315], ["O", 0.601, 0.7437, 0.5124], ["Zn", 0.682, 0.8555, 0.6011], ["O", 0.7151, 0.9461, 0.4775], ["O", 0.7265, 0.5786, 0.5373], ["O", 0.7471, 0.1016, 0.5964], ["O", 0.3949, 0.0711, 0.9388], ["Ga", 0.9487, 0.5227, 0.7795], ["O", 0.0725, 0.6794, 0.6171], ["O", 0.9631, 0.2531, 0.5992], ["Ga", 0.6356, 0.249, 0.7527]]}, "structure_after_r2scan": {"lattice_angstrom": [[11.81, 0.0, 0.0], [0.0, 11.81, 0.0], [0.0, 0.0, 34.94]], "sites_fractional": [["In", 0.042, 0.0159, 0.4327], ["In", 0.2489, 0.2463, 0.428], ["In", 0.0049, 0.4955, 0.4259], ["In", 0.2315, 0.7219, 0.423], ["In", 0.5512, 0.0298, 0.4292], ["In", 0.7783, 0.2536, 0.4125], ["In", 0.5041, 0.4752, 0.432], ["In", 0.7301, 0.7139, 0.4102], ["P", 0.1278, 0.3702, 0.3821], ["P", 0.3904, 0.1285, 0.3863], ["P", 0.1345, 0.8776, 0.3831], ["P", 0.3825, 0.6153, 0.3845], ["P", 0.6295, 0.3779, 0.3806], ["P", 0.8981, 0.1097, 0.3795], ["P", 0.624, 0.8777, 0.3818], ["P", 0.8825, 0.6102, 0.3761], ["In", 0.0024, 0.2514, 0.3377], ["In", 0.2597, 0.0059, 0.3412], ["In", 0.005, 0.7545, 0.3392], ["In", 0.2528, 0.4995, 0.3398], ["In", 0.5016, 0.2514, 0.3394], ["In", 0.7543, 0.0002, 0.3383], ["In", 0.4933, 0.7489, 0.3395], ["In", 0.7472, 0.4975, 0.3358], ["P", 0.125, 0.125, 0.2957], ["P", 0.375, 0.375, 0.2957], ["P", 0.125, 0.625, 0.2957], ["P", 0.375, 0.875, 0.2957], ["P", 0.625, 0.125, 0.2957], ["P", 0.875, 0.375, 0.2957], ["P", 0.625, 0.625, 0.2957], ["P", 0.875, 0.875, 0.2957], ["In", 0.0, 0.0, 0.2535], ["In", 0.25, 0.25, 0.2535], ["In", 0.0, 0.5, 0.2535], ["In", 0.25, 0.75, 0.2535], ["In", 0.5, 0.0, 0.2535], ["In", 0.75, 0.25, 0.2535], ["In", 0.5, 0.5, 0.2535], ["In", 0.75, 0.75, 0.2535], ["P", 0.125, 0.375, 0.2112], ["P", 0.375, 0.125, 0.2112], ["P", 0.125, 0.875, 0.2112], ["P", 0.375, 0.625, 0.2112], ["P", 0.625, 0.375, 0.2112], ["P", 0.875, 0.125, 0.2112], ["P", 0.625, 0.875, 0.2112], ["P", 0.875, 0.625, 0.2112], ["In", 0.0, 0.25, 0.169], ["In", 0.25, 0.0, 0.169], ["In", 0.0, 0.75, 0.169], ["In", 0.25, 0.5, 0.169], ["In", 0.5, 0.25, 0.169], ["In", 0.75, 0.0, 0.169], ["In", 0.5, 0.75, 0.169], ["In", 0.75, 0.5, 0.169], ["P", 0.125, 0.125, 0.1267], ["P", 0.375, 0.375, 0.1267], ["P", 0.125, 0.625, 0.1267], ["P", 0.375, 0.875, 0.1267], ["P", 0.625, 0.125, 0.1267], ["P", 0.875, 0.375, 0.1267], ["P", 0.625, 0.625, 0.1267], ["P", 0.875, 0.875, 0.1267], ["In", 0.002, 0.9996, 0.0838], ["In", 0.2502, 0.252, 0.0827], ["In", 0.9956, 0.4996, 0.0831], ["In", 0.2379, 0.7614, 0.0835], ["In", 0.4911, 0.0083, 0.0848], ["In", 0.7473, 0.2575, 0.0823], ["In", 0.4931, 0.5017, 0.0837], ["In", 0.7483, 0.753, 0.0861], ["P", 0.1249, 0.3791, 0.0392], ["P", 0.3644, 0.1201, 0.0382], ["P", 0.1094, 0.8752, 0.0377], ["P", 0.3544, 0.6217, 0.0442], ["P", 0.6136, 0.3778, 0.0372], ["P", 0.8853, 0.1349, 0.0409], ["P", 0.6182, 0.8764, 0.046], ["P", 0.8587, 0.6246, 0.041], ["In", 0.0268, 0.2379, 0.9946], ["In", 0.2385, 0.9939, 0.9909], ["In", 0.9974, 0.7114, 0.9946], ["In", 0.2007, 0.5415, 0.9963], ["In", 0.5077, 0.2252, 0.9966], ["In", 0.7461, 0.0062, 0.0097], ["In", 0.4715, 0.7623, 0.0089], ["In", 0.6996, 0.5427, 0.9983], ["O", 0.395, 0.6488, 0.8275], ["Zn", 0.4928, 0.9402, 0.8535], ["O", 0.0089, 0.201, 0.6882], ["Ga", 0.3006, 0.0139, 0.4903], ["O", 0.8012, 0.6056, 0.7595], ["O", 0.4023, 0.6834, 0.7387], ["O", 0.9795, 0.505, 0.563], ["Ga", 0.8216, 0.0355, 0.4987], ["O", 0.2789, 0.8653, 0.6317], ["Ga", 0.4208, 0.8016, 0.6148], ["O", 0.9012, 0.3551, 0.4446], ["Ga", 0.9207, 0.4599, 0.9416], ["O", 0.1733, 0.0618, 0.6799], ["O", 0.9028, 0.491, 0.8892], ["O", 0.6617, 0.4115, 0.7617], ["Ga", 0.2173, 0.5382, 0.9042], ["Zn", 0.7963, 0.0795, 0.721], ["O", 0.1885, 0.9387, 0.9313], ["O", 0.646, 0.1726, 0.4427], ["O", 0.2988, 0.6577, 0.4789], ["O", 0.7808, 0.274, 0.6564], ["Ga", 0.2725, 0.3361, 0.6117], ["O", 0.1022, 0.5008, 0.4883], ["O", 0.5392, 0.209, 0.6355], ["O", 0.8136, 0.5772, 0.618], ["Zn", 0.4467, 0.4678, 0.936], ["O", 0.8372, 0.0953, 0.8309], ["O", 0.369, 0.4715, 0.7548], ["O", 0.1704, 0.2975, 0.571], ["Ga", 0.6626, 0.4258, 0.8166], ["Ga", 0.2859, 0.9628, 0.6758], ["O", 0.1404, 0.0349, 0.8583], ["Ga", 0.1234, 0.5627, 0.6393], ["O", 0.7718, 0.5101, 0.9466], ["Ga", 0.9687, 0.7488, 0.4694], ["Ga", 0.1414, 0.7893, 0.9315], ["O", 0.2395, 0.4902, 0.6171], ["Ga", 0.9264, 0.22, 0.646], ["O", 0.9212, 0.0556, 0.6387], ["Ga", 0.7211, 0.6738, 0.8017], ["Ga", 0.1255, 0.8329, 0.6206], ["O", 0.716, 0.1397, 0.9016], ["O", 0.5571, 0.2549, 0.5497], ["O", 0.2497, 0.2234, 0.8918], ["Ga", 0.9438, 0.5036, 0.6928], ["O", 0.7607, 0.1994, 0.7549], ["Ga", 0.9094, 0.9661, 0.5946], ["O", 0.3205, 0.2739, 0.8153], ["Ga", 0.6556, 0.0267, 0.9327], ["O", 0.2302, 0.8853, 0.5125], ["Ga", 0.4654, 0.3829, 0.5306], ["O", 0.7437, 0.7372, 0.903], ["O", 0.6158, 0.6292, 0.6978], ["O", 0.9295, 0.6646, 0.6839], ["Ga", 0.2912, 0.7467, 0.5248], ["O", 0.5279, 0.5777, 0.9043], ["Ga", 0.2355, 0.9905, 0.8209], ["Zn", 0.3237, 0.5297, 0.5704], ["O", 0.0265, 0.4513, 0.6537], ["Ga", 0.6233, 0.1136, 0.5577], ["O", 0.8793, 0.916, 0.8744], ["Zn", 0.0456, 0.8921, 0.5283], ["Ga", 0.6534, 0.1602, 0.8521], ["Ga", 0.4014, 0.9256, 0.9277], ["Ga", 0.7501, 0.4292, 0.6396], ["O", 0.0532, 0.8692, 0.6674], ["O", 0.5914, 0.7019, 0.6047], ["O", 0.0002, 0.7241, 0.5207], ["O", 0.7832, 0.9486, 0.9526], ["O", 0.2099, 0.0658, 0.4497], ["O", 0.9865, 0.6169, 0.8171], ["Ga", 0.1992, 0.858, 0.7588], ["O", 0.7273, 0.5577, 0.8363], ["O", 0.4611, 0.3084, 0.9453], ["Zn", 0.8173, 0.2408, 0.5631], ["O", 0.9997, 0.4632, 0.7401], ["Zn", 0.2901, 0.7504, 0.8522], ["Ga", 0.9788, 0.0301, 0.8564], ["O", 0.5135, 0.4602, 0.8202], ["O", 0.8915, 0.9822, 0.5429], ["O", 0.9224, 0.3049, 0.9517], ["O", 0.9272, 0.3926, 0.8076], ["O", 0.826, 0.8356, 0.6126], ["Zn", 0.5979, 0.7284, 0.9266], ["Ga", 0.02, 0.0436, 0.7693], ["O", 0.9889, 0.9012, 0.4739], ["Zn", 0.9708, 0.7808, 0.801], ["Ga", 0.0565, 0.3339, 0.7708], ["O", 0.5444, 0.3865, 0.4847], ["Zn", 0.7638, 0.5778, 0.8935], ["O", 0.1415, 0.1346, 0.9656], ["O", 0.292, 0.5067, 0.9483], ["O", 0.2734, 0.8461, 0.7118], ["O", 0.3998, 0.3649, 0.5847], ["O", 0.9814, 0.9445, 0.808], ["Ga", 0.4397, 0.5783, 0.7823], ["Ga", 0.0244, 0.3522, 0.566], ["O", 0.4081, 0.758, 0.5636], ["Ga", 0.8413, 0.2295, 0.801], ["O", 0.0626, 0.6682, 0.437], ["O", 0.5333, 0.8982, 0.6344], ["O", 0.9336, 0.3052, 0.5268], ["O", 0.7943, 0.8072, 0.8059], ["O", 0.377, 0.864, 0.8797], ["Ga", 0.3974, 0.2056, 0.9114], ["Ga", 0.6833, 0.1584, 0.6436], ["O", 0.3723, 0.868, 0.9754], ["O", 0.9268, 0.1185, 0.4697], ["O", 0.592, 0.9609, 0.5567], ["O", 0.2325, 0.8359, 0.8091], ["O", 0.2987, 0.2631, 0.6572], ["Ga", 0.0007, 0.4845, 0.8498], ["O", 0.3316, 0.4574, 0.8754], ["O", 0.5859, 0.6577, 0.7756], ["O", 0.5019, 0.2546, 0.7184], ["Ga", 0.5478, 0.7361, 0.7313], ["O", 0.0602, 0.9181, 0.5845], ["O", 0.1366, 0.2695, 0.4794], ["O", 0.118, 0.4363, 0.8809], ["O", 0.4158, 0.6827, 0.6535], ["Ga", 0.5541, 0.6632, 0.5546], ["O", 0.6261, 0.1035, 0.9781], ["O", 0.0282, 0.5378, 0.9683], ["O", 0.7513, 0.3855, 0.5862], ["O", 0.4736, 0.5361, 0.5473], ["Ga", 0.4332, 0.174, 0.8212], ["O", 0.3222, 0.1411, 0.5195], ["O", 0.5794, 0.8788, 0.7236], ["Zn", 0.1715, 0.2276, 0.6921], ["O", 0.0661, 0.777, 0.751], ["Ga", 0.4367, 0.205, 0.6754], ["Zn", 0.5518, 0.341, 0.6021], ["O", 0.8181, 0.7132, 0.4638], ["O", 0.3083, 0.4042, 0.5191], ["O", 0.4167, 0.0454, 0.6826], ["Ga", 0.6994, 0.5263, 0.7277], ["Ga", 0.2824, 0.3659, 0.7742], ["O", 0.6366, 0.9974, 0.8413], ["O", 0.7326, 0.2959, 0.8353], ["O", 0.5689, 0.1941, 0.7987], ["Ga", 0.456, 0.5421, 0.86], ["O", 0.6269, 0.606, 0.4458], ["Ga", 0.2319, 0.2623, 0.5217], ["O", 0.9934, 0.1246, 0.8987], ["O", 0.5614, 0.9082, 0.9198], ["O", 0.9393, 0.0047, 0.7256], ["Ga", 0.0205, 0.0281, 0.6798], ["Ga", 0.5532, 0.9633, 0.6823], ["O", 0.5946, 0.4627, 0.6389], ["Ga", 0.6981, 0.6524, 0.49], ["Ga", 0.7791, 0.9403, 0.8337], ["Ga", 0.3171, 0.696, 0.6957], ["O", 0.1901, 0.6889, 0.8924], ["O", 0.1831, 0.2948, 0.7414], ["O", 0.3284, 0.4152, 0.4414], ["Zn", 0.8599, 0.1961, 0.9176], ["O", 0.4985, 0.1838, 0.8703], ["O", 0.7348, 0.1577, 0.5208], ["Zn", 0.6306, 0.2524, 0.4895], ["O", 0.1732, 0.6483, 0.6835], ["O", 0.154, 0.4004, 0.808], ["O", 0.5822, 0.6621, 0.9768], ["Ga", 0.9784, 0.2645, 0.4794], ["O", 0.1748, 0.0141, 0.7687], ["O", 0.209, 0.6379, 0.5522], ["Ga", 0.1484, 0.0978, 0.9123], ["O", 0.4563, 0.9669, 0.4787], ["O", 0.9803, 0.7881, 0.9398], ["O", 0.3841, 0.0282, 0.8195], ["O", 0.6808, 0.0557, 0.6828], ["Ga", 0.0725, 0.5929, 0.5303], ["O", 0.9888, 0.1942, 0.7819], ["O", 0.1699, 0.7123, 0.9766], ["Ga", 0.2311, 0.3431, 0.8554], ["Ga", 0.0527, 0.7471, 0.7004], ["Ga", 0.5799, 0.9081, 0.5068], ["Ga", 0.56, 0.6106, 0.6477], ["Ga", 0.818, 0.5183, 0.5681], ["Ga", 0.2574, 0.4989, 0.4789], ["Ga", 0.8476, 0.8418, 0.9196], ["O", 0.7928, 0.4689, 0.6903], ["Ga", 0.8952, 0.7033, 0.6313], ["O", 0.5928, 0.7529, 0.5129], ["Zn", 0.6643, 0.8654, 0.6009], ["O", 0.7001, 0.9562, 0.4778], ["O", 0.7164, 0.5885, 0.5372], ["O", 0.7303, 0.1113, 0.5965], ["O", 0.3788, 0.076, 0.9383], ["Ga", 0.9219, 0.5301, 0.7796], ["O", 0.0526, 0.6903, 0.6166], ["O", 0.9508, 0.2589, 0.5982], ["Ga", 0.6124, 0.2578, 0.7529]]}, "definitions": "The barrier for holes is the channel's valence edge less the insulator's, and that for electrons is the insulator's conduction edge less the channel's. By our own rule, the glass's valence edge passes over one filled level for every 20 anions, which in oxides usually puts it 0.2 to 0.7 eV under the highest, and with nitrogen can put it further. Its conduction edge passes over up to as many empty levels that are spread over fewer than ten atoms.", "run_times": ["r²SCAN and HSE06 on the channel's crystal in our DFT code (8 atoms): 28 s on 16 vCPUs (AMD EPYC).", "melt, quench and vibrations of the glass with PET-MAD, 6 runs (132 atoms): 1,485 to 2,927 s each on 4 vCPUs (AMD EPYC, Intel Xeon).", "r²SCAN relaxation of the glass in our DFT code, 6 runs (132 atoms): 307 to 552 s each on 16 vCPUs (Intel Xeon).", "levels of the glass in our DFT code, once with HSE06 and twice with dielectric-dependent PBE0, 6 runs (132 atoms): 483 to 1,425 s each on 16 vCPUs (AMD EPYC, Intel Xeon).", "melt and quench of the insulator on the channel with PET-MAD, 10 runs (280 atoms): 836 to 1,885 s each on 16 vCPUs (AMD EPYC, Intel Xeon).", "r²SCAN relaxation of the stack in our DFT code, 10 runs (280 atoms): 402 to 756 s each on 16 vCPUs (Intel Xeon)."]}